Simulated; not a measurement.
{"formula": "Cs3AcPu2S6", "space_group": "C2/m", "property": "magnetic ground state among collinear orders", "method": {"name": "r²SCAN+rVV10", "program": "dft", "known_error": "On compounds of Ce, Yb and the actinides in our tests, it told rightly whether a magnet has a net moment or is an antiferromagnet in 29 of 41, and gave moments to 30 of 43 that have no magnetic order."}, "notes": ["The moments are spins alone, and a site's is that within a sphere whose radius is about 0.4 of its atom's shortest bond.", "A label such as S1 counts that element's sites, in the structure's order.", "A partly filled 5f shell has several states in r²SCAN, and a calculation can end in one that is up to 0.1 eV per atom above the lowest, with another gap and another ranking of the magnetic orders.", "The moments on plutonium are the spins alone, without the orbital moment, which opposes the spin and is usually as large or larger. The real moments on plutonium, and their order, may be quite different, or they may vanish. With five 5f electrons plutonium's real moment is about 1 μB at most, and with six it is zero, so a larger spin here doesn't mean a larger real moment.", "r²SCAN puts the filled 5f levels of plutonium too high and the empty ones too low, so the real gap may be much wider than r²SCAN's."], "caution": "Some of these results are doubtful; see the notes after them.", "structure": {"cell": {"a": 7.397, "b": 12.811, "c": 8.389, "beta": 107.14}, "sites": [["Cs", "2a", 0, 0, 0], ["Cs", "4g", 0, 0.3359, 0], ["Ac", "2d", 0, 0.5, 0.5], ["Pu", "4h", 0, 0.1669, 0.5], ["S", "4i", 0.2139, 0, 0.6866], ["S", "8j", 0.2369, 0.3258, 0.6878]], "relaxed_in": "r²SCAN+rVV10", "starting_structure": "a calculated one from the Alexandria database"}, "values": {"magnetic_order": "antiferromagnetic", "kind_of_order_is_decided_in_this_method": true, "net_moment_μB_per_formula_unit": 0.0, "site_moments_μB": {"Pu": [4.75, -4.75], "S1": [0.04, -0.04, 0.0], "S2": [0.04, -0.04, 0.0]}}, "ground_state": {"method": "r²SCAN+rVV10", "program": "dft", "energy_above_hull_meV_per_atom": 10}, "notes_on_the_results": {"notes": ["By their coarse meshes of k-points, the list's energies can be several meV off.", "Spins are opposed in 1/3 of the Pu–Pu pairs at 4.27 Å.", "This is the lowest state found from 11 collinear starts. The list's distances and energies, per Pu, are from rougher runs with fewer k-points, on the structure relaxed from parallel spins. With the two compared states relaxed and with the full k-points, this state lies 1.4 meV per Pu below parallel spins. The list leaves out further states, from +1.2 up.", "In its magnetic order, a distortion shifts atoms by up to 0.02 Å, which is averaged out in the structure that is given.", "A further run with spin–orbit coupling didn't finish."]}}